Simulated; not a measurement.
{"formula": "FeNiRh2Pt", "space_group": "P2_1/m", "property": "plasma frequency and Fermi velocity", "method": {"name": "r²SCAN", "program": "The DFT code and BoltzTraP2 26.3.1", "known_error": "In our tests on 28 metals, its plasma frequencies missed the measured ones by 13% in the median and were mostly too high, most of all in the magnets Fe and FeSn, at 1.7 and 2.6 times the measured."}, "notes": ["BoltzTraP2 interpolated the bands from 4253 irreducible k-points. The sums over the Fermi surface are at 300 K, without spin–orbit coupling. The plasma frequency is Drude's, unscreened. All electrons are taken to have one mean free path λ, which isn't calculated. Correlations that make electrons heavier are left out.", "These are the figures of the magnetic order that is given, and can change much with that order.", "The remaining notes are on the crystal's structure and ground state.", "r²SCAN puts the magnetic metals Cr, Fe and Co too low in energy beside many of their compounds, so one that has been made can seem unstable, most of all where that element is among its competing phases.", "r²SCAN can give a metal moments that are too large, or that the real one lacks, and can choose the wrong order."], "structure": {"cell": {"a": 5.872, "b": 3.79, "c": 5.983, "beta": 89.39}, "sites": [["Fe", "2e", 0.1574, 0.25, 0.0546], ["Ni", "2e", 0.9477, 0.25, 0.6582], ["Rh", "2e", 0.5552, 0.25, 0.8514], ["Rh", "2e", 0.7729, 0.25, 0.2348], ["Pt", "2e", 0.3347, 0.25, 0.452]], "relaxed_in": "r²SCAN", "starting_structure": "a calculated one from the Alexandria database"}, "values": {"plasma_frequency_eV": 2.89, "rms_fermi_velocity_1e5_m_per_s": 2.48, "resistivity_times_mean_free_path_1e-16_ohm_m2": 16.3, "lowest_plasma_frequency_eV": 2.38, "highest_plasma_frequency_eV": 3.45, "resistivity_times_mean_free_path_along_best_axis_1e-16_ohm_m2": 12.3, "resistivity_times_mean_free_path_along_worst_axis_1e-16_ohm_m2": 22.5}, "ground_state": {"method": "r²SCAN", "program": "dft", "energy_above_hull_meV_per_atom": 66, "magnetic_order": "antiferromagnetic"}, "notes_on_the_results": {"notes": ["The plasma frequency is 3.45 eV along b, 2.72 at 6° from the normal to the ab plane and 2.38 at 6° from a, with a root mean square of 2.89. On their own k-mesh, these sums have 0.69 states per eV and atom at the Fermi level.", "The resistivity times λ is 12.3 × 10⁻¹⁶ Ω m² along b, 17.0 at 3° from the normal to the ab plane and 22.5 at 3° from a, with a harmonic mean of 16.3."]}, "run_times": {"this_property": ["r²SCAN single point with band energies, 35 runs (20 atoms, 324 k-points, spin-polarised): from 44 s (bands at 80 k-points) to 5.0 min (bands at 266 k-points) on 16 vCPUs, summing to 74 min.", "BoltzTraP2, band interpolation and Boltzmann transport, 4 runs (20 atoms): from 7 s (26 bands, 80 irreducible k-points) to 20 s (28 bands, 1,560 irreducible k-points) on 4 vCPUs (AMD EPYC), summing to 42 s.", "BoltzTraP2, band interpolation and Boltzmann transport (20 atoms, 28 bands, 4,253 irreducible k-points): 54 s on 32 vCPUs (Intel Xeon).", "Together these used 20 vCPU-hours."]}}